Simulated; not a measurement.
{"formula": "RbPb2Cl5", "space_group": "P2_1/c", "property": "the band gap in LAK, TASK, mTASK or HLE17, semilocal stand-ins for a hybrid", "method": {"name": "a meta-GGA made for gaps, starting from the crystal as relaxed in r²SCAN+rVV10", "program": "VASP 6.6.1", "settings": {"functional": "LAK"}, "run_in": "LAK", "in_general": "Each meta-GGA is self-consistent on the ground state's structure and magnetic order, without spin–orbit coupling. Against measured gaps, our mean signed errors for s–p semiconductors and for insulators over 4.5 eV were: TASK +0.1 and −0.5 eV, mTASK +0.4 and +0.5, LAK −0.2 and −2.4, HLE17 −0.3 and −1.7, and r²SCAN −0.6 and −2.5. All were low for oxides with empty d shells, and TASK averaged −0.7 in oxides and fluorides. VASP gives the levels, and our own scripts find the band edges. Any check in GPAW calls Libxc through a wrapper of our own for LAK and HLE17, and makes some of its PAW files afresh."}, "values": {"band_gap_in_LAK_in_eV": 4.3, "excess_of_the_least_direct_gap_over_the_band_gap_in_LAK_in_eV": 0.13}, "structure": {"cell": {"a": 8.969, "b": 7.933, "c": 12.452, "beta": 90.12}, "sites": [["Rb", "4e", 0.0097, 0.0602, 0.3322], ["Pb", "4e", 0.2485, 0.566, 0.4935], ["Pb", "4e", 0.4941, -0.0138, 0.6748], ["Cl", "4e", 0.0414, 0.1808, 0.0753], ["Cl", "4e", 0.2768, 0.152, 0.8102], ["Cl", "4e", 0.2712, 0.6859, 0.7212], ["Cl", "4e", 0.2825, 0.5418, 0.9985], ["Cl", "4e", 0.4569, 0.1676, 0.0966]], "relaxed_in": "r²SCAN+rVV10", "starting_structure": "a guess, made by putting other elements into another crystal's structure, and relaxing or resizing it with learned potentials"}, "notes_on_the_results": {"notes": ["Band gap in LAK, by VASP, on the structure that r²SCAN+rVV10 gave: 4.30 eV, indirect, from Γ to a point near k = (0.05, 0.42, 0.36). The least direct gap is 4.43 eV, at a point near k = (0.05, 0.24, 0.14). Here k is in the reciprocal axes of the conventional cell.", "Band gap in r²SCAN+rVV10 itself, by our DFT code in the ground state: 4.02 eV, indirect, from Γ to a point near k = (0.05, 0.42, 0.36)."]}, "run_times": {"this_calculation": ["VASP, LAK ground state and band-edge search (32 atoms, 12 k-points): 74 min on 16 vCPUs (AMD EPYC)."]}}